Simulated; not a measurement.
{"material": "amorphous SiO₂/largely crystalline HfO₂ with an oxide layer of 75% Ti and 25% Ga", "family": "dipole layers between amorphous silica and largely crystalline hafnia", "design": {"dopant": "Ga", "codopant": "Ti", "share": 75}, "added_cations_1e14_per_cm2": {"Ga": 1.81, "Ti": 5.44}, "method": "Learned potentials made this structure. NEP89 quenched the two films, and PET-MAD relaxed them, and then, with every mass set to 25 u, melted the middle of the stack at 5000 K, held it at 3200 K for 4.5 ps, cooled it to 1400 K in 9 ps and then to 100 K, and relaxed it. r²SCAN at 500 eV (PAW, Γ point, dipole correction) then relaxed it for up to 12 steps, towards 0.12 eV/Å. Atoms tagged 0 stayed where the potentials put them, and those tagged 2 moved as one body. The undoped stacks' and crystalline oxides' values were calculated beforehand in the DFT code, with the same PAW files. A threshold shift is the vacuum step of a blank, which is the same stack with a layer of HfO₂, less this stack's.", "check_against_measurements": "This method missed its check: for six elements, differences between mean shifts were 0.32 V off, where 0.25 was allowed and predicting no change gives 0.44. That supports a large change's direction, and not its size. The other quantities are unchecked. No measured shift was compared for Ga. Measured with Ti alone, in other stacks: about +0.25 V for 1 nm of its oxide (Maeng et al., Applied Physics Letters 96, 082905, 2010).", "limits": "There is no silicon channel, gate metal or fixed charge, and the layer was put at the interface by hand. The potentials have no explicit long-range electrostatics. PET-MAD's energies favour large dipoles more than r²SCAN's do, so it probably exaggerates differences between layers. The slab's free faces can set its gap. The melt's height is fixed by an assumed volume for each oxide, which the added thickness mostly repeats.", "note": "This is one small glass. Its step scatters from glass to glass by 0.6 to 1.2 V, depending on the layer, so only the mean of many is a prediction. A state's shares are as the DFT code divides it among the atoms, and another division would give other shares.", "zero_of_the_shifts": "The blank only adds HfO₂ to HfO₂, which should shift nothing, yet its vacuum step lies 0.26 ± 0.05 V from that of the stack with no layer, for an unknown cause. So the zero of these shifts is unsure by about that much, and those from the blank were mostly more negative than the measured ones.", "threshold_shift_of_all_cells_V": {"mean": 0.003, "standard_error": 0.065, "cells": 126, "mean_from_the_stack_with_no_layer": 0.259}, "r2SCAN": {"vacuum_step_hafnia_less_silica_eV": -0.996, "slab_gap_eV": 2.329, "highest_filled_state_shares": {"Si": 0.0, "O": 0.94, "Hf": 0.05, "Ti": 0.0, "Ga": 0.0}, "lowest_empty_state_shares": {"Si": 0.01, "O": 0.19, "Hf": 0.01, "Ti": 0.79, "Ga": 0.0}, "threshold_shift_V": -0.837, "largest_force_left_eV_per_angstrom": 0.314, "dopants": {"Ga": {"effective_coordination_number": 3.93, "oxygen_bond_angstrom": 1.846, "share_of_its_oxygens_on_Si": 0.25, "share_of_its_oxygens_on_Hf": 0.62}, "Ti": {"effective_coordination_number": 4.42, "oxygen_bond_angstrom": 1.873, "share_of_its_oxygens_on_Si": 0.38, "share_of_its_oxygens_on_Hf": 0.62}}, "Si_O_Si_bridges": 41, "oxygens_on_one_Si": 14, "O_O_bonds": 0}, "structure_from_the_learned_potentials": {"cell_angstrom": [10.5, 10.5, 29.0], "elements": "Si O O O O Si O Si O O O O O O O O Si O O O O Si Si O Si Si Si Si O O O O O O O O O Si O O O Si Si O O O Si O Si Si Si Si O O Si O O O O O O O Si Si O O Si Si O Si O O Hf O O O Hf O O Hf O Hf Hf Hf O O O Hf Hf Hf O O O O O O O O O O O Hf O Hf Hf O O O Hf Hf O Hf O Hf O O O O O Hf Hf O O O O O Hf O O O O Hf Hf O Hf O O O O O O O Hf Hf Ti O O O O Ti Ti O O O Ti Ti Ga Ga O O Ti O O O O O O", "tags": "11111001100110100000000001110111011111111100100110011011011010110000000121211111112121121212121212212222112111111121222221222111221221112222122211111111111111111111111", "positions_angstrom": [[3.792, 8.747, 11.442], [5.467, 3.558, 10.946], [2.294, 6.033, 16.821], [3.299, 7.388, 10.714], [3.978, 10.099, 10.527], [8.188, 0.898, 6.879], [1.486, 5.811, 5.23], [4.655, 10.135, 15.651], [1.298, 6.891, 12.279], [5.612, 6.841, 7.227], [10.018, 4.666, 8.49], [8.206, 3.255, 10.3], [1.501, 1.035, 13.152], [2.063, 1.444, 7.85], [8.78, 9.047, 10.346], [3.98, 1.221, 5.902], [5.26, 0.381, 6.472], [0.76, 6.857, 7.546], [5.217, 0.581, 8.073], [10.128, 4.132, 5.983], [8.543, 2.496, 7.206], [6.962, 6.324, 8.025], [1.515, 7.2, 6.139], [6.756, 0.891, 6.067], [4.861, 9.972, 9.181], [2.342, 6.162, 11.187], [9.518, 2.242, 10.46], [9.861, 1.376, 16.412], [9.312, 0.175, 5.905], [5.145, 1.005, 14.947], [7.278, 5.18, 11.887], [3.263, 4.927, 11.724], [3.102, 7.544, 6.353], [10.488, 9.26, 12.116], [7.906, 9.763, 12.779], [5.36, 8.981, 14.691], [6.284, 9.469, 9.763], [1.607, 1.63, 11.574], [1.485, 0.497, 10.326], [10.152, 1.65, 9.06], [6.644, 5.367, 9.346], [4.771, 2.572, 14.942], [1.259, 4.335, 5.944], [4.125, 8.691, 8.488], [1.514, 5.688, 9.867], [7.865, 5.227, 7.16], [2.407, 1.551, 6.22], [4.911, 6.883, 16.511], [1.192, 8.448, 12.82], [0.943, 5.465, 8.367], [9.067, 4.085, 7.238], [7.733, 9.158, 9.15], [5.968, 3.318, 15.747], [0.387, 9.993, 7.769], [9.078, 9.904, 11.676], [8.838, 2.662, 16.405], [1.448, 0.438, 5.524], [9.028, 0.974, 11.344], [3.044, 2.364, 11.405], [7.754, 7.709, 8.458], [0.374, 2.7, 11.302], [8.077, 10.421, 8.224], [6.911, 4.31, 10.583], [4.1, 3.519, 11.88], [0.643, 8.482, 5.587], [5.111, 9.277, 6.148], [0.287, 9.986, 6.146], [4.492, 8.036, 7.031], [2.027, 2.975, 5.486], [0.948, 0.635, 8.77], [1.867, 4.512, 7.447], [2.659, 9.11, 12.539], [8.537, 9.726, 22.231], [0.915, 6.456, 19.522], [4.656, 9.719, 23.718], [9.303, 4.954, 17.866], [10.184, 0.873, 19.657], [3.928, 4.507, 17.988], [6.103, 2.688, 20.186], [2.401, 9.888, 18.396], [6.737, 4.3, 18.22], [4.925, 8.008, 19.617], [0.702, 0.965, 23.328], [9.869, 8.618, 16.112], [7.422, 0.977, 21.948], [8.878, 6.226, 20.107], [8.773, 9.766, 19.986], [5.954, 0.972, 23.342], [4.095, 5.254, 15.779], [3.294, 6.21, 22.237], [3.597, 9.82, 20.122], [1.848, 9.712, 23.756], [7.874, 9.218, 16.228], [4.657, 6.214, 23.719], [6.077, 6.213, 19.821], [1.849, 6.21, 23.756], [0.406, 4.265, 15.497], [7.102, 6.226, 23.77], [1.852, 2.711, 23.755], [3.614, 6.076, 20.129], [4.707, 4.47, 21.754], [0.705, 7.963, 23.333], [4.703, 0.967, 21.756], [0.704, 4.462, 23.332], [2.686, 2.724, 17.9], [2.826, 5.778, 14.37], [4.66, 2.722, 23.711], [6.073, 9.781, 19.736], [7.615, 6.141, 18.409], [10.177, 8.034, 19.684], [9.903, 0.189, 15.243], [5.071, 1.092, 19.653], [5.359, 9.615, 17.001], [10.224, 4.57, 19.593], [9.95, 0.977, 21.744], [9.399, 2.736, 19.948], [9.954, 7.971, 21.749], [4.707, 7.962, 21.759], [9.907, 9.726, 23.702], [5.953, 4.472, 23.344], [8.54, 6.226, 22.237], [3.224, 7.94, 18.469], [7.425, 7.974, 21.951], [7.102, 2.723, 23.764], [7.099, 9.723, 23.761], [10.146, 6.699, 15.505], [5.154, 4.355, 19.684], [6.652, 1.252, 18.04], [2.176, 0.962, 21.94], [9.908, 6.22, 23.71], [3.766, 0.983, 18.0], [8.538, 2.726, 22.233], [3.293, 9.713, 22.239], [5.246, 8.395, 12.052], [7.44, 9.888, 18.162], [0.918, 8.813, 14.404], [9.951, 4.474, 21.748], [2.18, 7.961, 21.947], [7.424, 4.479, 21.953], [2.176, 4.462, 21.942], [3.57, 2.741, 19.918], [9.91, 2.722, 23.704], [5.955, 7.97, 23.346], [3.292, 2.714, 22.234], [1.38, 0.265, 14.84], [4.541, 3.061, 13.396], [6.59, 7.937, 18.186], [3.023, 10.23, 15.603], [7.559, 6.366, 16.371], [7.072, 5.525, 13.663], [6.498, 8.758, 13.259], [0.99, 1.659, 16.234], [9.343, 0.564, 17.774], [3.467, 3.054, 15.84], [9.327, 4.856, 15.916], [6.384, 7.818, 16.182], [7.069, 2.815, 17.155], [1.29, 5.878, 15.243], [8.324, 4.518, 14.454], [0.902, 9.594, 19.804], [2.493, 6.011, 18.614], [1.381, 1.342, 18.784], [9.185, 7.923, 17.991], [7.345, 7.366, 13.96], [0.946, 9.229, 17.115], [5.438, 5.416, 14.246], [1.458, 4.153, 18.732]]}, "structure_after_r2SCAN": {"cell_angstrom": [10.5, 10.5, 29.0], "elements": "Si O O O O Si O Si O O O O O O O O Si O O O O Si Si O Si Si Si Si O O O O O O O O O Si O O O Si Si O O O Si O Si Si Si Si O O Si O O O O O O O Si Si O O Si Si O Si O O Hf O O O Hf O O Hf O Hf Hf Hf O O O Hf Hf Hf O O O O O O O O O O O Hf O Hf Hf O O O Hf Hf O Hf O Hf O O O O O Hf Hf O O O O O Hf O O O O Hf Hf O Hf O O O O O O O Hf Hf Ti O O O O Ti Ti O O O Ti Ti Ga Ga O O Ti O O O O O O", "tags": "11111001100110100000000001110111011111111100100110011011011010110000000121211111112121121212121212212222112111111121222221222111221221112222122211111111111111111111111", "positions_angstrom": [[3.754, 8.733, 11.369], [5.522, 3.594, 10.871], [2.415, 6.094, 16.637], [3.185, 7.429, 10.609], [3.978, 10.118, 10.518], [8.188, 0.898, 6.879], [1.486, 5.811, 5.23], [4.673, 10.135, 15.595], [1.27, 6.885, 12.257], [5.612, 6.841, 7.227], [10.018, 4.666, 8.49], [8.244, 3.275, 10.282], [1.656, 1.094, 13.003], [2.063, 1.444, 7.85], [8.82, 9.066, 10.328], [3.98, 1.221, 5.902], [5.26, 0.381, 6.472], [0.76, 6.857, 7.546], [5.217, 0.581, 8.073], [10.128, 4.132, 5.983], [8.543, 2.496, 7.206], [6.962, 6.324, 8.025], [1.515, 7.2, 6.139], [6.756, 0.891, 6.067], [4.861, 9.972, 9.181], [2.32, 6.17, 11.153], [9.557, 2.272, 10.435], [10.097, 1.4, 16.171], [9.312, 0.175, 5.905], [4.818, 0.96, 14.682], [7.346, 5.245, 11.825], [3.3, 4.971, 11.642], [3.102, 7.544, 6.353], [10.456, 9.261, 12.196], [7.841, 9.832, 12.677], [5.373, 9.044, 14.552], [6.292, 9.472, 9.762], [1.679, 1.696, 11.456], [1.498, 0.488, 10.303], [10.164, 1.659, 9.034], [6.655, 5.386, 9.332], [4.898, 2.575, 14.759], [1.259, 4.335, 5.944], [4.125, 8.691, 8.488], [1.474, 5.659, 9.87], [7.865, 5.227, 7.16], [2.407, 1.551, 6.22], [5.108, 6.978, 16.282], [1.207, 8.439, 12.802], [0.943, 5.465, 8.367], [9.067, 4.085, 7.238], [7.743, 9.159, 9.15], [6.314, 2.939, 15.429], [0.387, 9.993, 7.769], [9.088, 9.933, 11.66], [9.116, 2.695, 16.165], [1.448, 0.438, 5.524], [9.108, 1.0, 11.332], [3.092, 2.434, 11.19], [7.754, 7.709, 8.458], [0.428, 2.751, 11.228], [8.077, 10.421, 8.224], [6.961, 4.34, 10.556], [4.135, 3.56, 11.754], [0.643, 8.482, 5.587], [5.111, 9.277, 6.148], [0.287, 9.986, 6.146], [4.492, 8.036, 7.031], [2.027, 2.975, 5.486], [0.948, 0.635, 8.77], [1.867, 4.512, 7.447], [2.654, 9.116, 12.486], [8.996, 9.843, 21.976], [1.275, 6.54, 19.354], [5.115, 9.836, 23.462], [9.63, 5.027, 17.614], [10.569, 0.989, 19.416], [4.238, 4.703, 17.788], [6.495, 2.784, 19.879], [2.745, 9.966, 18.194], [7.031, 4.371, 17.871], [5.262, 8.068, 19.374], [1.162, 1.082, 23.073], [10.063, 8.607, 16.018], [7.881, 1.094, 21.693], [9.26, 6.328, 19.849], [9.208, 9.872, 19.742], [6.413, 1.089, 23.086], [4.206, 5.393, 15.606], [3.753, 6.327, 21.982], [4.013, 9.913, 19.83], [2.306, 9.829, 23.5], [8.096, 9.258, 16.026], [5.116, 6.331, 23.464], [6.486, 6.274, 19.61], [2.308, 6.327, 23.501], [0.656, 4.342, 15.16], [7.561, 6.343, 23.514], [2.311, 2.828, 23.5], [4.027, 6.219, 19.894], [5.166, 4.587, 21.498], [1.164, 8.08, 23.077], [5.162, 1.084, 21.501], [1.163, 4.58, 23.076], [3.083, 2.857, 17.809], [3.029, 6.029, 14.174], [5.119, 2.839, 23.455], [6.488, 9.818, 19.57], [7.951, 6.23, 18.177], [10.641, 8.21, 19.32], [10.15, 0.13, 15.087], [5.502, 1.146, 19.399], [5.529, 9.673, 16.864], [10.561, 4.693, 19.362], [10.408, 1.094, 21.489], [9.765, 2.841, 19.722], [10.413, 8.088, 21.493], [5.166, 8.079, 21.504], [10.366, 9.843, 23.447], [6.412, 4.589, 23.088], [8.999, 6.343, 21.982], [3.524, 8.005, 18.254], [7.884, 8.091, 21.696], [7.562, 2.84, 23.508], [7.558, 9.84, 23.506], [10.297, 6.74, 15.308], [5.548, 4.457, 19.434], [7.049, 1.236, 17.851], [2.635, 1.079, 21.685], [10.367, 6.337, 23.455], [4.148, 1.122, 17.8], [8.997, 2.844, 21.978], [3.752, 9.83, 21.983], [5.191, 8.282, 11.938], [7.811, 9.862, 18.027], [1.1, 8.8, 14.4], [10.41, 4.591, 21.492], [2.639, 8.078, 21.692], [7.883, 4.596, 21.698], [2.635, 4.579, 21.687], [3.972, 2.862, 19.705], [10.369, 2.839, 23.449], [6.414, 8.087, 23.091], [3.751, 2.831, 21.978], [1.586, 0.312, 14.658], [4.54, 3.071, 13.246], [6.81, 7.976, 17.94], [3.027, 10.089, 15.815], [7.785, 6.425, 16.122], [7.241, 5.556, 13.614], [6.443, 8.787, 13.102], [1.188, 1.712, 15.854], [9.688, 0.594, 17.546], [3.732, 3.239, 15.734], [9.58, 4.839, 15.688], [6.595, 7.886, 15.963], [7.342, 2.802, 16.929], [1.468, 6.009, 15.012], [8.535, 4.508, 14.254], [1.337, 9.806, 19.715], [2.823, 6.139, 18.411], [1.703, 1.426, 18.393], [9.277, 7.995, 17.856], [7.314, 7.44, 13.861], [1.026, 8.911, 17.4], [5.638, 5.222, 14.196], [1.802, 4.232, 18.581]]}, "run_times": ["melt and quench of 2 cells with the learned potential PET-MAD, 64 runs (167 atoms): 2,525 to 5,817 s each on 4 vCPUs (AMD EPYC, Intel Xeon).", "r²SCAN relaxation, 128 runs (167 atoms): 104 to 1,191 s each on 16 vCPUs (AMD EPYC, Intel Xeon).", "HSE06 single point, 4 runs (167 atoms): 773 to 1,158 s each on 16 vCPUs (Intel Xeon)."]}